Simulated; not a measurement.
{"formula": "Zn3Fe2Al4O12", "space_group": "C2/m", "property": "magnetic ground state among collinear orders", "method": {"name": "r²SCAN+U (U = 2.5 eV on Fe)", "program": "dft", "known_error": "On oxides and halides with a U in our tests, it told rightly whether a magnet has a net moment or is an antiferromagnet in 158 of 184, missed measured ordered moments by 0.3 μB on average, and gave an order to 10 of 11 that really have none. Its competing phases and elements may have used one too. Put on one zero, their energies agreed within 0.13 meV per atom in nine of ten, but about one magnetic run in fifty ended in another state."}, "notes": ["The moments are spins alone, and a site's is that within a sphere whose radius is about 0.4 of its atom's shortest bond.", "A label such as Fe1 counts that element's sites, in the structure's order.", "In our tests on oxides, the gap in r²SCAN with a U missed measured ones by 0.5 eV on average, and was about as often too wide as too narrow."], "caution": "Some of these results are doubtful; see the notes after them.", "structure": {"cell": {"a": 19.255, "b": 5.76, "c": 8.216, "beta": 114.58}, "sites": [["Zn", "4i", 0.0836, 0, 0.7118], ["Zn", "4i", 0.2488, 0, 0.6243], ["Zn", "4i", 0.4162, 0, 0.0407], ["Fe", "2a", 0, 0, 0], ["Fe", "2d", 0, 0.5, 0.5], ["Fe", "4i", 0.332, 0, 0.3339], ["Al", "4e", 0.25, 0.25, 0], ["Al", "4i", 0.1668, 0, 0.1647], ["Al", "8j", 0.0849, 0.2492, 0.3316], ["O", "4i", 0.0119, 0, 0.2554], ["O", "4i", 0.1586, 0, 0.3911], ["O", "4i", 0.1761, 0, 0.9394], ["O", "4i", 0.3223, 0, 0.0795], ["O", "4i", 0.3436, 0, 0.5896], ["O", "4i", 0.4887, 0, 0.736], ["O", "8j", 0.0843, 0.2637, 0.5631], ["O", "8j", 0.0875, 0.2257, 0.1024], ["O", "8j", 0.2458, 0.2279, 0.2278]], "relaxed_in": "r²SCAN+U (U = 2.5 eV on Fe)", "starting_structure": "a guess, made by putting other elements into another crystal's structure, and relaxing or resizing it with learned potentials"}, "values": {"magnetic_order": "antiferromagnetic", "kind_of_order_is_decided_in_this_method": true, "net_moment_μB_per_formula_unit": 0.0, "site_moments_μB": {"Fe1": [4.0, -4.0], "Fe2": [4.0, -4.0], "Fe3": [4.0, -4.0], "O1": [0.09, -0.09], "O4": [0.09, -0.09], "O5": [0.09, -0.09], "O6": [0.09, -0.09], "O7": [0.19, -0.19, 0.0], "O8": [0.09, -0.09], "O9": [0.1, -0.1]}, "list_of_orders": [{"order": "the ground state's order (spins opposed in half of the Fe2–Fe3 pairs at 2.94 Å, half of the Fe1–Fe2 pairs at 5.02 Å and none of the Fe3–Fe3 pairs at 5.73 Å)", "energy_meV_per_magnetic_atom": -9.9}, {"order": "spins opposed in none of the Fe2–Fe3 pairs at 2.94 Å, half of the Fe1–Fe2 pairs at 5.02 Å and half of the Fe3–Fe3 pairs at 5.73 Å", "energy_meV_per_magnetic_atom": -9.2}, {"order": "spins opposed in none of the Fe2–Fe3 pairs at 2.94 Å, all of the Fe1–Fe2 pairs at 5.02 Å and all of the Fe3–Fe3 pairs at 5.73 Å", "energy_meV_per_magnetic_atom": -9.1}, {"order": "spins opposed in all of the Fe2–Fe3 pairs at 2.94 Å, none of the Fe1–Fe2 pairs at 5.02 Å and all of the Fe3–Fe3 pairs at 5.73 Å", "energy_meV_per_magnetic_atom": -8.2}, {"order": "parallel spins", "energy_meV_per_magnetic_atom": 0}]}, "ground_state": {"method": "r²SCAN+U", "program": "dft", "energy_above_hull_meV_per_atom": 11}, "notes_on_the_results": {"notes": ["By their coarse meshes of k-points, the list's energies can be several meV off.", "Spins are opposed in half of the Fe2–Fe3 pairs at 2.94 Å.", "This is the lowest state found from 18 collinear starts. The list's distances and energies, per Fe, are from rougher runs with fewer k-points, on the structure relaxed from parallel spins. With the full k-points, and relaxed only where that promised a gain, this state lies 9.8 meV per Fe below parallel spins. Relaxing this order promised next to no gain, so its structure is the one to which the parallel start relaxed. The list leaves out further states, from −8.5 up."]}}